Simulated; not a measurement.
{"formula": "Y4Sc3Rh2", "space_group": "C2/m", "property": "relaxed structure and formation energy", "method": {"name": "r²SCAN", "program": "dft", "known_error": "On alloys and other crystals with few anions or none in our tests, it missed measured formation enthalpies by 0.05 eV per atom and volumes by 1.5% on average. Its competing phases and elements may have used any of our builds. Put on one zero, their energies agreed within 0.13 meV per atom in nine of ten, but about one magnetic run in fifty ended in another state."}, "notes": ["A learned potential took the relaxation's first steps, and DFT finished it. No distortion of lower symmetry was looked for, except any that an order of spins or orbitals brings, so the crystal may be unstable against one.", "The hull is built from a list of measured and predicted phases of these elements, in the same method. Most of those were relaxed by a learned potential and then loosely by DFT, which in a few left the potential's cell as it was.", "In our tests the cohesive energies of 22 transition metals missed by 0.4 eV per atom on average, and a compound carries its elements' errors in proportion.", "The states at the Fermi level are averaged over about 0.1 eV.", "A label such as Y1 counts that element's sites, in the structure's order.", "The formation energy is relative to hcp Y (ferromagnetic in r²SCAN, unlike the real metal; the moments lower that metal by about 40 meV per Y atom), hcp Sc (ferromagnetic in r²SCAN, unlike the real metal; the moments lower that metal by about 40 meV per Sc atom) and fcc Rh.", "Our list of phases has no other structure of this formula, so none was compared."], "caution": "Some of these results are doubtful; see the notes after them.", "structure": {"cell": {"a": 16.101, "b": 3.664, "c": 8.48, "beta": 112.5}, "sites": [["Y", "4i", 0.2293, 0, 0.1613], ["Y", "4i", 0.3819, 0, 0.6145], ["Sc", "2a", 0, 0, 0], ["Sc", "4i", 0.0712, 0, 0.6917], ["Rh", "4i", 0.3868, 0, 0.0685]], "relaxed_in": "r²SCAN", "before_relaxation": {"source": "a calculated one from the Alexandria database", "space_group": "C2/m", "cell": {"a": 16.211, "b": 3.664, "c": 8.386, "beta": 112.47}, "sites": [["Y", "4i", 0.2309, 0, 0.1662], ["Y", "4i", 0.385, 0, 0.62], ["Sc", "2a", 0, 0, 0], ["Sc", "4i", 0.0716, 0, 0.6874], ["Rh", "4i", 0.3866, 0, 0.065]]}}, "values": {"formation_energy_eV_per_atom": -0.428, "energy_above_hull_meV_per_atom": 59, "cohesive_energy_eV_per_atom": 4.81, "band_gap_eV": 0.0, "states_at_fermi_level_per_eV_per_atom": 0.85, "unenhanced_sommerfeld_coefficient_mJ_per_K2_per_mol_of_atoms": 2.0, "density_g_per_cm3": 5.0, "volume_Å3_per_atom": 25.68, "magnetic_order": "ferromagnetic", "kind_of_order_is_decided_in_this_method": true, "net_moment_μB_per_formula_unit": 0.37, "dimensions_of_bonding": 3, "is_polar": false, "nearest_neighbours_Å": {"Sc–Rh": 2.63, "Y–Rh": 2.8, "Y–Sc": 3.4}, "neighbours": {"Y1": "3 Rh (2 at 2.80 and 1 at 2.93 Å), 3 Sc (1 at 3.41 and 2 at 3.49 Å) and 7 Y at 3.56 to 3.68 Å", "Y2": "6 Sc (2 at 3.40, 2 at 3.49 and 2 at 3.59 Å), 7 Y (5 at 3.58 to 3.68 and 2 at 4.34 Å) and 2 Rh at 3.66 and 3.82 Å", "Sc1": "4 Rh at 2.80 Å, 4 Sc (2 at 3.23 and 2 at 3.66 Å) and 6 Y (2 at 3.41 and 4 at 3.59 Å)", "Sc2": "2 Rh at 2.63 Å (88° apart), 4 Sc (1 at 3.18, 1 at 3.23 and 2 at 3.66 Å) and 6 Y (2 at 3.40 and 4 at 3.49 Å)", "Rh": "4 Sc (2 at 2.63 and 2 at 2.80 Å), 5 Y (3 at 2.80 to 2.93 and 2 at 3.66 to 3.82 Å) and 2 Rh at 3.66 Å"}, "lowest_mixture_of_other_formulas": [{"formula": "YScRh", "space_group": "Pnma", "share_of_atoms": 0.476, "formation_energy_eV_per_atom": -0.72, "structure_is_by_analogy": true}, {"formula": "Y", "share_of_atoms": 0.286}, {"formula": "Sc11Rh4", "space_group": "Fm-3m", "share_of_atoms": 0.238, "formation_energy_eV_per_atom": -0.601, "structure_is_by_analogy": true}], "energy_above_that_mixture_meV_per_atom": 59}, "notes_on_the_results": {"notes": ["DFT often gives a metal weak moments that the real one lacks, so this one's may not be real."]}, "run_times": {"relaxation_and_ground_state": ["The learned potential PET-MAD, first guess at the structure, which DFT may not use (9 atoms): 13 s on 4 vCPUs (AMD EPYC).", "r²SCAN single point, 2 runs (9 atoms): 13 s (160 k-points, light settings) and 27 s (60 k-points, spin-polarised) on 4 vCPUs (AMD EPYC).", "r²SCAN single point, 13 runs (9 atoms): from 13 s (160 k-points, spin-polarised, light settings) to 55 s (450 k-points, spin-polarised) on 16 vCPUs (AMD EPYC), summing to 5.5 min.", "r²SCAN relaxation, 2 runs (9 atoms): 14 s (160 k-points, 4 steps) and 44 s (192 k-points, spin-polarised, 6 steps) on 16 vCPUs (AMD EPYC).", "r²SCAN single point with band energies, 2 runs (9 atoms, 450 k-points, bands at 239 k-points, spin-polarised): 60 to 70 s each on 16 vCPUs (AMD EPYC).", "Together these used 2.4 vCPU-hours."]}}